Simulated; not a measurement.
{"formula": "Sc3Ru3Ge2P", "space_group": "P-62m", "property": "orbital make-up of the electronic states", "method": {"name": "r²SCAN, with Löwdin's projections of the states", "program": "our DFT code", "known_error": "In our tests on 61 crystals, our DFT code and VASP agreed within 0.05 eV on a centre and 1 point on a share nine times in ten, but another choice of orbitals often changes a share by 10 to 60% of itself, and typically moves a centre by 0.1 eV, or by 0.3 for an early metal's d and 0.7 for a metal's p."}, "notes": ["Our DFT code projects the states on free atoms' orbitals, made orthogonal by Löwdin's method, and our own script averages over energy, so counts and shares are approximate.", "A shell's centre is the mean energy of the middle 80% of its filled states, over all its element's atoms, and its marks are the means around their 10% and 90% points. Its count includes its share of the bonds, so a formally empty shell has one too.", "Energies are from the Fermi level, and states are counted down to −12 eV, or −17 for Sc 3d, Ge 4s, Ge 4p and P 3p. A shell may have gaps between its marks, so its centre is a mean and needn't be a level. Weight in a distant band can pull a mark far out, and the centre too.", "Densities of states are of both spins, and are converged to about 5%, except beside narrow peaks and in dips. Those at the Fermi level are averaged over about 0.1 eV, so beside a steep edge they take in its tail.", "The rest of the states lies in shells that aren't named, such as most elements' outer s, or in no orbital, as between the atoms. Most metals' empty p shells aren't projected on, so their neighbours' counts and shares take in part of that weight.", "The d shell of Sc is wide enough to take in part of the neighbours' states, so its weight in the filled states and at the Fermi level can be too high."], "structure": {"cell": {"a": 6.858, "c": 3.465}, "sites": [["Sc", "3f", 0.3975, 0, 0], ["Ru", "3g", 0.7614, 0, 0.5], ["Ge", "2d", "1/3", "2/3", 0.5], ["P", "1a", 0, 0, 0]], "relaxed_in": "r²SCAN", "starting_structure": "a calculated one from the Open Quantum Materials Database"}, "values": {"filled_shells": {"Sc 3d": {"electrons_per_atom": 1.9, "centre_eV": -2.44, "lower_mark_eV": -6.6, "upper_mark_eV": -0.7}, "Ru 4d": {"electrons_per_atom": 7.3, "centre_eV": -2.61, "lower_mark_eV": -5.2, "upper_mark_eV": -1.1}, "Ge 4s": {"electrons_per_atom": 1.4, "centre_eV": -9.26, "lower_mark_eV": -10.1, "upper_mark_eV": -6.4}, "Ge 4p": {"electrons_per_atom": 3.2, "centre_eV": -3.03, "lower_mark_eV": -4.8, "upper_mark_eV": -1.0}, "P 3p": {"electrons_per_atom": 3.4, "centre_eV": -5.6, "lower_mark_eV": -6.7, "upper_mark_eV": -2.4}}, "states_at_the_fermi_level_per_eV_per_atom": 0.4, "mean_states_per_eV_per_atom_in_ranges_from_the_fermi_level": {"−1.5 to 0 eV": 0.58, "−0.3 to 0 eV": 0.35, "0 to 0.3 eV": 0.4, "0 to 1.5 eV": 0.59}, "shares_at_the_fermi_level_percent": {"Ru 4d": 54, "Sc 3d": 26, "Ge 4p": 10, "P 3p": 2, "the rest": 7}, "states_at_the_fermi_level_per_eV_per_atom_of_its_element": {"Sc 3d": 0.31, "Ru 4d": 0.64, "Ge 4s": 0.008, "Ge 4p": 0.19, "P 3p": 0.083}}, "ground_state": {"method": "r²SCAN", "program": "our DFT code", "energy_above_hull_meV_per_atom": 13, "magnetic_order": "none"}, "notes_on_the_results": {"notes": ["Within 1.5 eV of the Fermi level the density of states, per eV and atom and averaged over about 0.1 eV, is highest (1.33) at −1.45 eV. It stays above half of that from −2.68 to −1.02 eV, which reaches beyond those 1.5 eV. Within 1.5 eV of the Fermi level it is lowest (0.20) at the upper end of that range."]}, "run_times": {"this_property": ["Our DFT code, r²SCAN single point with density of states (9 atoms, 360 k-points, 2,299-point k-mesh for the density of states): 64 s on 4 vCPUs (AMD EPYC)."]}}